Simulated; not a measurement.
{"formula": "Ba2HfVO6", "space_group": "I4/mmm", "property": "electric field gradients and quadrupole couplings", "method": {"name": "r²SCAN+U (U = 1 eV on V)", "program": "dft", "known_error": "In our tests on 74 crystals, none a known magnet or with a U, 83 quadrupole couplings lay typically 10% from the measured ones, but small ones can be far off, and in four salts with nearly degenerate d orbitals Fe's Mössbauer splittings were mostly 1.6 to 3 times too large."}, "notes": ["The gradients are for atoms at rest. Vzz is the tensor's principal value of largest size. A coupling is the size of eQVzz/h, for the isotope's tabulated quadrupole moment Q (Stone, IAEA, INDC(NDS)-0833, 2021). A site's number counts its element's sites in the structure's order.", "Spin–orbit coupling is left out, which can move the gradients at and beside Hf. In our tests it moved some heavy elements' by next to nothing, and Bi's in Bi₂Se₃ by over half.", "The gradients are those of the magnetic state, whose order, uneven filling of the orbitals or slight distortion can give a site a gradient or an asymmetry that the structure's symmetry forbids. Where it makes a site's atoms differ, the largest is given. An NQR line leaves out the hyperfine field of that order, which would split it.", "The remaining notes are on the crystal's structure and ground state.", "r²SCAN+U can choose the wrong magnetic order, or give one to a crystal that really has none.", "A U can give moments to a compound with one d electron that really has none, as it does the metal SrVO₃, and VO₂, whose ions really pair."], "caution": "The crystal's structure or ground state is in some doubt; see the notes after the results.", "structure": {"cell": {"a": 5.791, "c": 7.991}, "sites": [["Ba", "4d", 0, 0.5, 0.25], ["Hf", "2a", 0, 0, 0], ["V", "2b", 0, 0, 0.5], ["O", "4e", 0, 0, 0.2649], ["O", "8h", 0.2538, 0.2538, 0]], "relaxed_in": "r²SCAN+U (U = 1 eV on V)", "starting_structure": "a calculated one from the Alexandria database"}, "values": {"sites": {"Ba": {"Vzz_1e21_V_per_m2": -2.84, "asymmetry": 0.0, "isotope": "137Ba", "quadrupole_coupling_size_MHz": 16.2, "highest_NQR_line_MHz": 8.09}, "Hf": {"Vzz_1e21_V_per_m2": 12.7, "asymmetry": 0.0, "isotope": "177Hf", "quadrupole_coupling_size_MHz": 1038, "highest_NQR_line_MHz": 222}, "V": {"Vzz_1e21_V_per_m2": 4.3, "asymmetry": 0.0, "Vzz_axis": "along c (towards a neighbouring O)", "isotope": "51V", "quadrupole_coupling_size_MHz": 5.41, "highest_NQR_line_MHz": 1.16}, "O1": {"Vzz_1e21_V_per_m2": 1.93, "asymmetry": 0.0, "isotope": "17O", "quadrupole_coupling_size_MHz": 1.19, "highest_NQR_line_MHz": 0.358}, "O2": {"Vzz_1e21_V_per_m2": 3.22, "asymmetry": 0.68, "isotope": "17O", "quadrupole_coupling_size_MHz": 1.99, "highest_NQR_line_MHz": 0.556}}}, "ground_state": {"method": "r²SCAN+U", "program": "dft", "energy_above_hull_meV_per_atom": 45, "magnetic_order": "antiferromagnetic"}, "notes_on_the_results": {"notes": ["By Löwdin's projections, V's d orbitals hold 3.11 electrons, and dxy + dx²−y² − (dxz + dyz)/2 − dz² is +0.61, with z along the axis of Vzz. These counts move charge from anions to cations, so they compare only between sites with like neighbours, and to about 0.03 electron. A positive imbalance makes Vzz more positive, but uneven p orbitals, which aren't counted, often outweigh it.", "The remaining notes are on the crystal's structure and ground state.", "The lowest calculated mixture of competing phases rests on the fitted energy of V, with which that metal's compounds are usually off by 0.1 eV for each of its atoms, and seldom by over 0.3. Alloys and other metal-rich compounds of V are left out in r²SCAN+U, and one of them might lower the mixture.", "The electrons with a U may settle in several states, and this is the lowest that a search found in this cell."]}, "run_times": {"this_property": ["r²SCAN+U single point with electric field gradients (20 atoms, 192 k-points, spin-polarised): 26 s on 16 vCPUs (AMD EPYC).", "r²SCAN+U single point (20 atoms, 192 k-points, spin-polarised): 32 s on 16 vCPUs (AMD EPYC).", "Together these used 15 vCPU-minutes."]}}